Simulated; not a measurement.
{"formula": "La5Pt2Ge5", "space_group": "C2/m", "property": "relaxed structure and formation energy", "method": {"name": "r²SCAN", "program": "dft", "known_error": "On alloys and other crystals with few anions or none in our tests, it missed measured formation enthalpies by 0.05 eV per atom and volumes by 1.5% on average. Its competing phases and elements may have used any of our builds. Put on one zero, their energies agreed within 0.13 meV per atom in nine of ten, but about one magnetic run in fifty ended in another state."}, "notes": ["DFT took every step of the relaxation. No distortion of lower symmetry was looked for, except any that an order of spins or orbitals brings, so the crystal may be unstable against one.", "The values with spin–orbit coupling rest on a further run, with no atom moved. All the others leave it out.", "The hull is built from a list of measured and predicted phases of these elements, in the same method. Most of those were relaxed by a learned potential and then loosely by DFT, which in a few left the potential's cell as it was.", "In our tests the cohesive energies of 22 transition metals missed by 0.4 eV per atom on average, and a compound carries its elements' errors in proportion.", "The states at the Fermi level are averaged over about 0.1 eV.", "A label such as La1 counts that element's sites, in the structure's order.", "The formation energy is relative to double hcp La, fcc Pt and diamond Ge.", "Our list of phases has no other structure of this formula, so none was compared."], "caution": "Some of these results are doubtful; see the notes after them.", "structure": {"cell": {"a": 15.762, "b": 4.414, "c": 11.652, "beta": 131.15}, "sites": [["La", "2a", 0, 0, 0], ["La", "4i", 0.1122, 0, 0.4199], ["La", "4i", 0.1981, 0, 0.8202], ["Pt", "4i", 0.3568, 0, 0.7419], ["Ge", "2d", 0, 0.5, 0.5], ["Ge", "4i", 0.2513, 0, 0.3094], ["Ge", "4i", 0.4419, 0, 0.163]], "relaxed_in": "r²SCAN", "before_relaxation": {"source": "a calculated one from the Alexandria database", "space_group": "C2/m", "cell": {"a": 15.805, "b": 4.44, "c": 11.551, "beta": 131.09}, "sites": [["La", "2a", 0, 0, 0], ["La", "4i", 0.1132, 0, 0.4198], ["La", "4i", 0.197, 0, 0.8212], ["Pt", "4i", 0.3564, 0, 0.7426], ["Ge", "2d", 0, 0.5, 0.5], ["Ge", "4i", 0.2533, 0, 0.3084], ["Ge", "4i", 0.4422, 0, 0.1647]]}}, "values": {"formation_energy_eV_per_atom": -1.0, "energy_above_hull_meV_per_atom": 83, "cohesive_energy_eV_per_atom": 5.2, "band_gap_eV": 0.0, "states_at_fermi_level_per_eV_per_atom": 0.42, "unenhanced_sommerfeld_coefficient_mJ_per_K2_per_mol_of_atoms": 0.99, "density_g_per_cm3": 7.88, "volume_Å3_per_atom": 25.43, "magnetic_order": "none", "formation_energy_with_spin_orbit_eV_per_atom": -0.994, "band_gap_with_spin_orbit_eV": 0.0, "states_at_fermi_level_with_spin_orbit_per_eV_per_atom": 0.43, "dimensions_of_bonding": 3, "is_polar": false, "nearest_neighbours_Å": {"Pt–Ge": 2.58, "Ge–Ge": 2.97, "La–Ge": 3.06, "La–Pt": 3.14}, "neighbours": {"La1": "6 Ge (2 at 3.15 and 4 at 3.41 Å), 4 Pt at 3.17 Å and 2 La at 3.96 Å", "La2": "3 Pt (2 at 3.14 and 1 at 3.15 Å), 7 Ge at 3.19 to 3.32 Å and 5 La at 3.71 to 4.07 Å", "La3": "7 Ge (5 at 3.06 to 3.24 and 2 at 3.63 Å), 1 Pt at 3.18 Å and 4 La (1 at 3.71, 1 at 3.91 and 2 at 4.01 Å)", "Pt": "3 Ge (1 at 2.58 and 2 at 2.61 Å) and 6 La at 3.14 to 3.18 Å", "Ge1": "2 Ge at 2.97 Å (180° apart) and 8 La (4 at 3.32 and 4 at 3.63 Å) [2 more Ge at 3.40 Å]", "Ge2": "2 Pt at 2.61 Å (116° apart), 1 Ge at 2.97 Å and 6 La at 3.06 to 3.24 Å", "Ge3": "1 Pt at 2.58 Å, 7 La at 3.22 to 3.41 Å and 1 Ge at 3.40 Å"}, "lowest_mixture_of_other_formulas": [{"formula": "La3Pt2Ge4", "space_group": "C2/m", "share_of_atoms": 0.375, "formation_energy_eV_per_atom": -1.111, "structure_is_by_analogy": true}, {"formula": "La3Pt2Ge3", "space_group": "Cmcm", "share_of_atoms": 0.333, "formation_energy_eV_per_atom": -1.146, "structure_is_from": "Alexandria"}, {"formula": "La4Ge3", "space_group": "I-43d", "share_of_atoms": 0.292, "formation_energy_eV_per_atom": -0.974, "structure_is_by_analogy": true}], "energy_above_that_mixture_meV_per_atom": 83}, "notes_on_the_results": {"notes": ["Started from a learned potential's guess instead, DFT relaxes the crystal into another form, which isn't clearly lower.", "No lower state came from starting with parallel spins."]}, "run_times": {"relaxation_and_ground_state": ["The learned potential PET-MAD, first guess at the structure, which DFT may not use (12 atoms): 9 s on 4 vCPUs (Intel Xeon).", "r²SCAN single point, 4 runs (12 atoms): from 15 s (120 k-points, light settings) to 23 s (36 k-points, spin-polarised) on 4 vCPUs (AMD EPYC), summing to 73 s.", "r²SCAN single point, 13 runs: from 8 s (12 atoms, 160 k-points, light settings) to 31 s (12 atoms, 300 k-points) on 16 vCPUs, summing to 3.5 min.", "r²SCAN relaxation, 3 runs (12 atoms): from 9 s (48 k-points, 4 steps) to 37 s (135 k-points, 9 steps) on 16 vCPUs (AMD EPYC), summing to 58 s.", "r²SCAN single point with band energies (12 atoms, 160 k-points, bands at 225 k-points): 23 s on 16 vCPUs (AMD EPYC).", "r²SCAN single point with density of states (12 atoms, 81 k-points, 648-point k-mesh for the density of states): 16 s on 16 vCPUs (AMD EPYC).", "r²SCAN+SOC single point with density of states (12 atoms, 81 k-points, 648-point k-mesh for the density of states): 2.4 min on 16 vCPUs (Intel Xeon).", "Together these used 2.1 vCPU-hours."]}}